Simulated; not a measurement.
{"material": "monolayer PbI₂ on TaSe₂", "family": "contacts to monolayer semiconductors", "design": {"channel": "PbI2", "contact": "TaSe2", "face": null}, "system": "monolayer PbI₂ on TaSe₂", "channel": "PbI₂", "contact": "TaSe₂", "contact_structure": "2H", "contact_face": "(0001)", "method": "One unstrained sheet on a slab of the contact, relaxed in r²SCAN+rVV10 by our DFT code, with 0.1 eV of Gaussian smearing, from a structure that the learned potential PET-MAD had chosen and relaxed. The Fermi level and the electrostatic potential are from r²SCAN+rVV10 single points in our DFT code. The work of separation is from r²SCAN+rVV10 single points on the whole and its two parts, in our DFT code. The free sheet's HSE06 band edges, from our DFT code, with spin–orbit shifts from HSE06 runs with and without the coupling in our DFT code, are placed by the electrostatic potential at the sheet's innermost atoms. The values are the cells' weighted mean. The check against measurements used spin–orbit shifts from r²SCAN+rVV10 in VASP, and wasn't repeated with the shifts that are used here.", "check_against_measurements": {"summary": "Against published spectra of 18 monolayers on clean conductors (such as those of Bruix et al.), hole barriers were 0.20 eV off (root mean square, and 0.64 at worst), and the change from one channel to another 0.13 eV off, while three monolayer transistors' electron barriers (Xing et al. and Liu et al.) were 0.16 to 0.63 eV under the calculated ones. The change from one contact to another is much less sure: in those spectra it was 0.23 eV off, no better than predicting no change (0.20), and in devices, mostly of thicker flakes that were calculated as one sheet, it was 0.34 eV off against 0.42, a gain that rests on one laboratory's series, with only 5 of 14 large calculated changes measured at half their size or more. One more measured contact gave no result, as its relaxation didn't settle. A later comparison, with one spectrum each of MoSSe, WSSe, PtTe₂, phosphorene, arsenene and PbI₂ (such as that of Sakano et al.), was worse: their hole barriers were 0.38 eV off (0.73 for phosphorene), and a change of channel 0.41 eV, against 0.73 for predicting none. Beyond those, only the dichalcogenides of Mo and W, PtSe₂, InSe and GaSe were compared. The other properties, the metallic compounds and most of the other contacts weren't.", "properties": {"electron barrier": {"bar": "missed, with an error of 0.23 eV in a change of contact in spectra, against 0.20 for predicting no change, though it met the bar in devices and, over all the spectra, for a change of channel", "least_change_taken_as_resolved": "0.45 eV"}, "hole barrier": {"bar": "missed, with an error of 0.23 eV in a change of contact in spectra, against 0.20 for predicting no change, though it met the bar in devices and, over all the spectra, for a change of channel", "least_change_taken_as_resolved": "0.45 eV"}}, "failed": {"a barrier's change between two contacts, against spectra": "an error in a change of 0.23 eV, against a bar of 0.40 and 0.20 for predicting no change, though it beat that against devices"}}, "limits": "This is an ideal, clean and static contact to an undoped sheet, unlike a metal that is evaporated straight onto one. The free sheet's edges are moved rigidly, which leaves out the contact's screening of the gap and the mixing of their states. Barriers read from transistors can be far lower. Only pure Fe, Co and Ni have spin, and no charge density wave is looked for, though a contact's free top layer can relax into one. The sheet can shift one thin slab's work function by up to about 0.3 eV.", "definitions": "The electron barrier is the sheet's conduction edge less the Fermi level, and the hole barrier the Fermi level less its valence edge. The spacing is between the two facing planes of atoms. The work of separation parts the two without letting either relax.", "free_sheet": {"structure": "1T", "lattice_A": [4.556, 4.556], "ionisation_energy_eV": 6.732, "electron_affinity_eV": 4.278}, "values": {"electron_barrier_eV": 1.195, "hole_barrier_eV": 1.259, "work_function_of_slab_underside_eV": 5.607, "vacuum_level_change_on_adding_sheet_eV": -0.139, "rigid_work_of_separation_J_per_m2": 0.205, "spacing_between_outer_planes_A": 3.532}, "cells": [{"contact_thickness": "2 layers", "contact_strains": [-0.0022, -0.0022], "area_A2": 71.9, "weight": 1, "values": {"electron_barrier_eV": 1.195, "hole_barrier_eV": 1.259, "work_function_of_slab_underside_eV": 5.607, "vacuum_level_change_on_adding_sheet_eV": -0.139, "rigid_work_of_separation_J_per_m2": 0.205, "spacing_between_outer_planes_A": 3.532}, "largest_force_eV_per_A": 0.038, "structure_from_learned_potential": {"cell_A": [[9.111, 0.0, 0.0], [-4.556, 7.891, 0.0], [0.0, 0.0, 31.233]], "symbols": ["I", "Pb", "I", "I", "Pb", "I", "I", "Pb", "I", "I", "Pb", "I", "Se", "Se", "Se", "Se", "Se", "Se", "Se", "Ta", "Ta", "Ta", "Ta", "Ta", "Ta", "Ta", "Se", "Se", "Se", "Se", "Se", "Se", "Se", "Se", "Se", "Se", "Se", "Se", "Se", "Se", "Ta", "Ta", "Ta", "Ta", "Ta", "Ta", "Ta", "Se", "Se", "Se", "Se", "Se", "Se", "Se"], "positions_A": [[5.602, 4.17, 24.202], [5.621, 6.811, 22.318], [7.936, 5.482, 20.462], [3.363, 8.12, 24.231], [3.328, 10.739, 22.319], [5.606, 9.43, 20.414], [10.145, 4.156, 24.233], [10.164, 6.812, 22.369], [12.426, 5.537, 20.45], [7.87, 8.152, 24.23], [7.865, 10.764, 22.311], [10.13, 9.41, 20.455], [-0.146, 0.012, 16.876], [3.114, 1.14, 16.879], [0.505, 3.401, 16.877], [-2.108, 5.651, 16.85], [6.373, 2.279, 16.855], [3.767, 4.514, 16.856], [1.157, 6.779, 16.887], [1.157, 1.518, 15.217], [4.408, 2.63, 15.2], [1.802, 4.907, 15.212], [-0.788, 7.154, 15.21], [-1.433, 3.777, 15.197], [5.048, 6.035, 15.197], [7.01, 0.382, 15.211], [-0.146, 0.024, 13.549], [3.104, 1.137, 13.549], [0.514, 3.395, 13.548], [-2.098, 5.656, 13.546], [6.366, 2.267, 13.548], [3.755, 4.521, 13.548], [1.156, 6.778, 13.548], [-0.651, 1.879, 10.323], [2.603, 3.006, 10.323], [0.0, 5.26, 10.323], [-2.603, 7.515, 10.323], [5.857, 4.133, 10.323], [3.254, 6.388, 10.323], [5.206, 0.752, 10.323], [1.302, 1.503, 8.67], [4.556, 2.63, 8.67], [1.952, 4.885, 8.67], [-0.651, 7.139, 8.67], [-1.302, 3.758, 8.67], [5.206, 6.012, 8.67], [7.159, 0.376, 8.67], [-0.651, 1.879, 7.0], [2.603, 3.006, 7.0], [0.0, 5.26, 7.0], [-2.603, 7.515, 7.0], [5.857, 4.133, 7.0], [3.254, 6.388, 7.0], [5.206, 0.752, 7.0]]}, "structure_after_dft": {"cell_A": [[9.111, 0.0, 0.0], [-4.556, 7.891, 0.0], [0.0, 0.0, 31.233]], "symbols": ["I", "Pb", "I", "I", "Pb", "I", "I", "Pb", "I", "I", "Pb", "I", "Se", "Se", "Se", "Se", "Se", "Se", "Se", "Ta", "Ta", "Ta", "Ta", "Ta", "Ta", "Ta", "Se", "Se", "Se", "Se", "Se", "Se", "Se", "Se", "Se", "Se", "Se", "Se", "Se", "Se", "Ta", "Ta", "Ta", "Ta", "Ta", "Ta", "Ta", "Se", "Se", "Se", "Se", "Se", "Se", "Se"], "positions_A": [[5.623, 4.171, 24.123], [5.632, 6.81, 22.247], [7.953, 5.48, 20.395], [3.381, 8.117, 24.159], [3.344, 10.733, 22.247], [5.626, 9.43, 20.349], [10.158, 4.148, 24.152], [10.178, 6.808, 22.304], [12.432, 5.537, 20.377], [7.879, 8.152, 24.151], [7.886, 10.759, 22.241], [10.144, 9.401, 20.376], [-0.049, 0.024, 16.85], [3.217, 1.1, 16.851], [0.656, 3.398, 16.851], [-2.035, 5.672, 16.796], [6.541, 2.293, 16.806], [3.881, 4.449, 16.804], [1.273, 6.769, 16.934], [1.27, 1.508, 15.191], [4.567, 2.521, 15.172], [1.897, 4.992, 15.181], [-0.577, 7.12, 15.178], [-1.245, 3.844, 15.166], [5.069, 6.045, 15.165], [7.061, 0.303, 15.181], [-0.047, 0.039, 13.518], [3.208, 1.097, 13.522], [0.668, 3.388, 13.518], [-2.021, 5.673, 13.532], [6.534, 2.281, 13.536], [3.872, 4.456, 13.537], [1.276, 6.769, 13.442], [-0.651, 1.879, 10.396], [2.603, 3.006, 10.396], [0.0, 5.26, 10.396], [-2.603, 7.515, 10.396], [5.857, 4.133, 10.396], [3.254, 6.388, 10.396], [5.206, 0.752, 10.396], [1.302, 1.503, 8.74], [4.556, 2.63, 8.74], [1.952, 4.885, 8.74], [-0.651, 7.139, 8.74], [-1.302, 3.758, 8.74], [5.206, 6.012, 8.74], [7.159, 0.376, 8.74], [-0.651, 1.879, 7.073], [2.603, 3.006, 7.073], [0.0, 5.26, 7.073], [-2.603, 7.515, 7.073], [5.857, 4.133, 7.073], [3.254, 6.388, 7.073], [5.206, 0.752, 7.073]]}}], "notes_on_the_results": {"notes": ["the contact's top layer has distorted, by up to 0.12 Å, as in a charge density wave that fits this cell or by the sheet's pull, while the slab's bottom was held flat, so the barriers and the step in the vacuum level include any change that this makes in the contact"]}, "run_times": ["starting structure from the learned potential PET-MAD (54 atoms): 26 s on 16 vCPUs (AMD EPYC).", "r²SCAN+rVV10 relaxation in our DFT code (54 atoms): 1,063 s on 16 vCPUs (Intel Xeon).", "r²SCAN+rVV10 single point in our DFT code (54 atoms): 160 s on 16 vCPUs (AMD EPYC).", "r²SCAN+rVV10 single points on the whole and its two parts in our DFT code (54 atoms): 106 s on 16 vCPUs (AMD EPYC).", "HSE06 run on the free sheet of PbI₂ for its spin–orbit shifts, without the coupling, started from r²SCAN, in our DFT code (3 atoms): 760 s on 16 vCPUs (Intel Xeon).", "HSE06 run on the free sheet of PbI₂ for its spin–orbit shifts, with the coupling, started from r²SCAN, in our DFT code (3 atoms): 3,174 s on 16 vCPUs (Intel Xeon)."]}